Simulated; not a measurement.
{"formula": "Sc6Zn3Ga", "space_group": "P2_1/m", "property": "relaxed structure and formation energy", "method": {"name": "r²SCAN", "program": "dft", "known_error": "On alloys and other crystals with few anions or none in our tests, it missed measured formation enthalpies by 0.05 eV per atom and volumes by 1.5% on average. Its competing phases and elements may have used any of our builds. Put on one zero, their energies agreed within 0.13 meV per atom in nine of ten, but about one magnetic run in fifty ended in another state."}, "notes": ["A learned potential took the relaxation's first steps, and DFT finished it. No distortion of lower symmetry was looked for, except any that an order of spins or orbitals brings, so the crystal may be unstable against one.", "The hull is built from a list of measured and predicted phases of these elements, in the same method. Most of those were relaxed by a learned potential and then loosely by DFT, which in a few left the potential's cell as it was.", "In our tests the cohesive energies of 22 transition metals missed by 0.4 eV per atom on average, and a compound carries its elements' errors in proportion.", "The states at the Fermi level are averaged over about 0.1 eV.", "A label such as Sc1 counts that element's sites, in the structure's order.", "The formation energy is relative to hcp Sc (ferromagnetic in r²SCAN, unlike the real metal; the moments lower that metal by about 40 meV per Sc atom), hcp Zn and α-Ga.", "Our list of phases has no other structure of this formula, so none was compared."], "structure": {"cell": {"a": 8.401, "b": 4.694, "c": 10.434, "beta": 106.74}, "sites": [["Sc", "2e", 0.0294, 0.25, 0.4063], ["Sc", "2e", 0.2562, 0.25, 0.9996], ["Sc", "2e", 0.3707, 0.25, 0.3292], ["Sc", "2e", 0.3821, 0.25, 0.6151], ["Sc", "2e", 0.6623, 0.25, 0.1802], ["Sc", "2e", 0.8532, 0.25, 0.828], ["Zn", "2e", 0.1154, 0.25, 0.7192], ["Zn", "2e", 0.7274, 0.25, 0.5322], ["Zn", "2e", 0.9745, 0.25, 0.1232], ["Ga", "2e", 0.5487, 0.25, 0.8829]], "relaxed_in": "r²SCAN", "before_relaxation": {"source": "a calculated one from the Alexandria database", "space_group": "P2_1/m", "cell": {"a": 8.42, "b": 4.727, "c": 10.476, "beta": 106.84}, "sites": [["Sc", "2e", 0.0312, 0.25, 0.4059], ["Sc", "2e", 0.2546, 0.25, 1], ["Sc", "2e", 0.3697, 0.25, 0.3295], ["Sc", "2e", 0.3852, 0.25, 0.6162], ["Sc", "2e", 0.6612, 0.25, 0.1822], ["Sc", "2e", 0.8511, 0.25, 0.827], ["Zn", "2e", 0.1161, 0.25, 0.7189], ["Zn", "2e", 0.7272, 0.25, 0.5311], ["Zn", "2e", 0.9734, 0.25, 0.1221], ["Ga", "2e", 0.5477, 0.25, 0.886]]}}, "values": {"formation_energy_eV_per_atom": -0.358, "energy_above_hull_meV_per_atom": 58, "cohesive_energy_eV_per_atom": 3.5, "band_gap_eV": 0.0, "states_at_fermi_level_per_eV_per_atom": 0.81, "unenhanced_sommerfeld_coefficient_mJ_per_K2_per_mol_of_atoms": 1.92, "density_g_per_cm3": 4.51, "volume_Å3_per_atom": 19.7, "magnetic_order": "none", "dimensions_of_bonding": 3, "is_polar": false, "nearest_neighbours_Å": {"Sc–Zn": 2.73, "Sc–Ga": 2.74, "Sc–Sc": 2.96}, "neighbours": {"Sc1": "7 Zn at 2.79 to 3.17 Å and 5 Sc at 3.13 to 3.30 Å", "Sc2": "4 Zn (1 at 2.82, 1 at 3.00 and 2 at 3.08 Å), 3 Ga (2 at 2.92 and 1 at 3.04 Å) and 7 Sc at 3.20 to 3.39 Å", "Sc3": "8 Sc at 2.96 to 3.29 Å, 4 Zn (2 at 2.99, 1 at 3.13 and 1 at 3.40 Å) and 2 Ga at 3.42 Å", "Sc4": "1 Ga at 2.74 Å, 4 Zn (1 at 2.76, 2 at 2.81 and 1 at 3.26 Å) and 6 Sc at 2.96 to 3.27 Å", "Sc5": "4 Zn (1 at 2.85, 2 at 2.99 and 1 at 3.55 Å), 3 Ga (2 at 2.90 and 1 at 2.97 Å) and 7 Sc at 3.20 to 3.39 Å", "Sc6": "5 Zn at 2.73 to 2.96 Å, 1 Ga at 2.78 Å and 5 Sc (2 at 3.16, 2 at 3.25 and 1 at 3.34 Å)", "Zn1": "8 Sc at 2.75 to 3.13 Å and 3 Zn (2 at 3.08 and 1 at 3.28 Å)", "Zn2": "11 Sc at 2.81 to 3.55 Å and 1 Zn at 3.28 Å", "Zn3": "9 Sc at 2.73 to 3.40 Å and 2 Zn at 3.08 Å", "Ga": "10 Sc (8 at 2.74 to 3.04 and 2 at 3.42 Å)"}, "shortest_distances_of_other_pairs_Å": {"Zn–Ga": 3.55, "Ga–Ga": 3.65}, "lowest_mixture_of_other_formulas": [{"formula": "Sc2Zn", "space_group": "Pnma", "share_of_atoms": 0.45, "formation_energy_eV_per_atom": -0.295, "structure_is_from": "OQMD"}, {"formula": "ScZn", "space_group": "Pm-3m", "share_of_atoms": 0.3, "formation_energy_eV_per_atom": -0.407, "structure_is_from": "the Materials Project"}, {"formula": "Sc3Ga2", "space_group": "I4/mcm", "share_of_atoms": 0.25, "formation_energy_eV_per_atom": -0.643, "structure_is_from": "the Materials Project"}], "energy_above_that_mixture_meV_per_atom": 58}, "notes_on_the_results": {"notes": ["No lower state came from starting with parallel or opposed spins."]}, "run_times": {"relaxation_and_ground_state": ["The learned potential PET-MAD, first guess at the structure, which DFT may not use (20 atoms): 9 s on 4 vCPUs (AMD EPYC).", "r²SCAN single point (20 atoms, 30 k-points, spin-polarised): 92 s on 4 vCPUs (Intel Xeon).", "r²SCAN single point, 23 runs (20 atoms): from 13 s (90 k-points, light settings) to 83 s (90 k-points, spin-polarised, light settings) on 16 vCPUs (Intel Xeon), summing to 21 min.", "r²SCAN relaxation (20 atoms, 96 k-points, 5 steps): 55 s on 16 vCPUs (Intel Xeon).", "r²SCAN single point with band energies (20 atoms, 120 k-points, bands at 191 k-points): 37 s on 16 vCPUs (Intel Xeon).", "Together these used 6.1 vCPU-hours."]}}